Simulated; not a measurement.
{"formula": "Ti2TaB6", "space_group": "P6/mmm", "property": "plasma frequency and Fermi velocity", "method": {"name": "r²SCAN", "program": "The DFT code and BoltzTraP2 26.3.1", "known_error": "In our tests on 28 metals, its plasma frequencies missed the measured ones by 13% in the median and were mostly too high, most of all in the magnets Fe and FeSn, at 1.7 and 2.6 times the measured."}, "notes": ["BoltzTraP2 interpolated the bands from 540 irreducible k-points. The sums over the Fermi surface are at 300 K, without spin–orbit coupling. The plasma frequency is Drude's, unscreened. All electrons are taken to have one mean free path λ, which isn't calculated. Correlations that make electrons heavier are left out."], "values": {"plasma_frequency_eV": 6.41, "rms_fermi_velocity_1e5_m_per_s": 7.9, "resistivity_times_mean_free_path_1e-16_ohm_m2": 9.68, "lowest_plasma_frequency_eV": 6.38, "highest_plasma_frequency_eV": 6.47, "resistivity_times_mean_free_path_along_best_axis_1e-16_ohm_m2": 9.45, "resistivity_times_mean_free_path_along_worst_axis_1e-16_ohm_m2": 9.8}, "structure": {"cell": {"a": 5.281, "c": 3.247}, "sites": [["Ti", "2c", "1/3", "2/3", 0], ["Ta", "1a", 0, 0, 0], ["B", "6k", 0.3356, 0, 0.5]], "relaxed_in": "r²SCAN", "starting_structure": "a calculated one from the Alexandria database"}, "ground_state": {"method": "r²SCAN", "program": "dft", "energy_above_hull_meV_per_atom": 0, "magnetic_order": "none"}, "notes_on_the_results": {"notes": ["The plasma frequency is 6.38 eV in the ab plane and 6.47 along c, with a root mean square of 6.41. On their own k-mesh, these sums have 0.22 states per eV and atom at the Fermi level.", "The resistivity times λ is 9.80 × 10⁻¹⁶ Ω m² in the ab plane and 9.45 along c, with a harmonic mean of 9.68."]}, "run_times": {"this_property": ["r²SCAN single point with band energies, 2 runs (9 atoms, 768 k-points): 11 s (bands at 96 k-points) and 15 s (bands at 220 k-points) on 4 vCPUs.", "r²SCAN single point with band energies, 3 runs (9 atoms, 768 k-points): from 7 s (bands at 320 k-points) to 14 s (bands at 540 k-points) on 16 vCPUs (AMD EPYC), summing to 29 s.", "BoltzTraP2, band interpolation and Boltzmann transport, 3 runs (9 atoms, 4 bands): from 9 s (96 irreducible k-points) to 10 s (540 irreducible k-points) on 4 vCPUs (AMD EPYC), summing to 29 s.", "Together these used 11 vCPU-minutes."]}}